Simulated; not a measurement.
{"formula": "Ti3MnCu2Al3", "space_group": "P-62m", "property": "relaxed structure and formation energy", "method": {"name": "r²SCAN", "program": "dft", "known_error": "On alloys and other crystals with few anions or none in our tests, it missed measured formation enthalpies by 0.05 eV per atom and volumes by 1.5% on average. Its competing phases and elements may have used any of our builds. Put on one zero, their energies agreed within 0.13 meV per atom in nine of ten, but about one magnetic run in fifty ended in another state."}, "notes": ["A learned potential took the relaxation's first steps, and DFT finished it. No distortion of lower symmetry was looked for, except any that an order of spins or orbitals brings, so the crystal may be unstable against one.", "The hull is built from a list of measured and predicted phases of these elements, in the same method. Most of those were relaxed by a learned potential and then loosely by DFT, which in a few left the potential's cell as it was.", "In our tests the cohesive energies of 22 transition metals missed by 0.4 eV per atom on average, and a compound carries its elements' errors in proportion.", "The states at the Fermi level are averaged over about 0.1 eV.", "Our list of phases has no other structure of this formula, so none was compared."], "values": {"formation_energy_eV_per_atom": -0.266, "energy_above_hull_meV_per_atom": 122, "cohesive_energy_eV_per_atom": 4.25, "band_gap_eV": 0.0, "states_at_fermi_level_per_eV_per_atom": 0.64, "unenhanced_sommerfeld_coefficient_mJ_per_K2_per_mol_of_atoms": 1.52, "density_g_per_cm3": 5.17, "volume_Å3_per_atom": 14.52, "magnetic_order": "none", "dimensions_of_bonding": 3, "is_polar": false, "nearest_neighbours_Å": {"Ti–Mn": 2.41, "Ti–Cu": 2.65, "Cu–Al": 2.67}, "neighbours": {"Ti": "2 Mn at 2.41 Å (76° apart), 2 Cu at 2.65 Å, 6 Al (4 at 2.86 and 2 at 2.89 Å) and 2 Ti at 2.96 Å", "Mn": "6 Ti at 2.41 Å, 3 Al at 2.75 Å and 2 Mn at 2.96 Å", "Cu": "3 Ti at 2.65 Å, 6 Al at 2.67 Å and 2 Cu at 2.96 Å", "Al": "4 Cu at 2.67 Å, 1 Mn at 2.75 Å, 6 Ti (4 at 2.86 and 2 at 2.89 Å) and 2 Al at 2.96 Å"}, "lowest_mixture_of_other_formulas": [{"formula": "TiCuAl", "space_group": "Cmcm", "share_of_atoms": 0.623, "formation_energy_eV_per_atom": -0.401, "structure_is_from": "our own calculations"}, {"formula": "Ti3Mn8Al5", "space_group": "I4/mmm", "share_of_atoms": 0.155, "formation_energy_eV_per_atom": -0.321, "structure_is_from": "our own calculations"}, {"formula": "Ti2MnAl", "space_group": "F-43m", "share_of_atoms": 0.135, "formation_energy_eV_per_atom": -0.368, "structure_is_from": "the Materials Project"}, {"formula": "Ti2CuAl3", "space_group": "R-3m", "share_of_atoms": 0.087, "formation_energy_eV_per_atom": -0.442, "structure_is_by_analogy": true}], "energy_above_that_mixture_meV_per_atom": 122}, "structure": {"cell": {"a": 7.135, "c": 2.965}, "sites": [["Ti", "3f", 0.2658, 0, 0], ["Mn", "1b", 0, 0, 0.5], ["Cu", "2c", "1/3", "2/3", 0], ["Al", "3g", 0.6142, 0, 0.5]], "relaxed_in": "r²SCAN", "before_relaxation": {"source": "a calculated one from the Alexandria database", "space_group": "P-62m", "cell": {"a": 7.168, "c": 2.994}, "sites": [["Ti", "3f", 0.2663, 0, 0], ["Mn", "1b", 0, 0, 0.5], ["Cu", "2c", "1/3", "2/3", 0], ["Al", "3g", 0.6155, 0, 0.5]]}}, "notes_on_the_results": {"notes": ["The formation energy is relative to ω-Ti (lower in r²SCAN than its usual form), antiferromagnetic δ-Mn (lower in r²SCAN than its usual form), fcc Cu and fcc Al.", "No lower state came from starting with parallel or opposed spins. The first, coarse run had moments, which died in the relaxation."]}, "run_times": {"relaxation_and_ground_state": ["The learned potential PET-OMat, first guess at the structure, which DFT may not use (9 atoms): 9 s on 4 vCPUs (AMD EPYC).", "r²SCAN single point, 10 runs (9 atoms): from 13 s (468 k-points, light settings) to 33 s (468 k-points, spin-polarised, light settings) on 4 vCPUs (AMD EPYC), summing to 3.1 min.", "r²SCAN single point, 6 runs (spin-polarised, light settings): from 17 s (18 atoms, 252 k-points) to 2.1 min (36 atoms, 192 k-points) on 16 vCPUs (AMD EPYC), summing to 5.0 min.", "r²SCAN relaxation, 5 runs: from 14 s (9 atoms, 833 k-points, 5 steps) to 53 s (18 atoms, 144 k-points, spin-polarised, 7 steps) on 16 vCPUs (AMD EPYC), summing to 2.6 min.", "r²SCAN single point, 4 runs (9 atoms, spin-polarised, light settings): from 77 s (351 k-points) to 1.9 min (648 k-points) on 4 vCPUs (AMD EPYC), summing to 6.2 min.", "r²SCAN single point, 2 runs (18 atoms, spin-polarised, light settings): 99 s (189 k-points) and 2.9 min (324 k-points) on 16 vCPUs (AMD EPYC).", "r²SCAN single point with band energies (9 atoms, 468 k-points, bands at 156 k-points): 27 s on 4 vCPUs (AMD EPYC).", "Together these used 3.9 vCPU-hours."]}}